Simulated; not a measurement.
{"formula": "KHgMnCl5", "space_group": "C2/c", "property": "effective masses", "method": {"name": "r²SCAN+U+rVV10 without spin–orbit coupling or phonons, as the bare bands' conductivity masses, averaged over each edge's carriers at 300 K", "program": "The DFT code and BoltzTraP2 26.3.1"}, "notes": ["A carrier's mass is the harmonic mean over directions.", "The distance to the next band is the least at one k-point, among the states within 0.1 eV of the edge.", "Spin–orbit coupling on its heavy atoms can change the masses markedly.", "The moments are held in their order, which a real crystal may have lost at 300 K. Another order, even of nearly the same energy, can halve or double a heavy mass.", "Values are capped at 50 mₑ. A heavier mass is only rough, and the interpolation's noise can make it far too light.", "These masses can depend strongly on the U, and with the same U two codes differed by a quarter in one of our tests. Real carriers in such a crystal may hop as small polarons, which are left out.", "The remaining notes are on the crystal's structure and ground state.", "In our tests on five chlorides and bromides, the gap in r²SCAN with a U was up to 1.5 eV too narrow.", "r²SCAN+U+rVV10 can choose the wrong magnetic order, or give one to a crystal that really has none."], "caution": "Some of these results are doubtful; see the notes after them.", "values": {"electron_mass_mₑ": 0.74, "electron_masses_by_direction_mₑ": {"at 16° from c": 0.55, "along b": 0.86, "at 16° from the normal to the bc plane": 0.93}, "electron_density_of_states_mass_mₑ": 0.72, "effective_density_of_conduction_states_at_300_K_per_cm3": 1.5e+19, "distance_to_the_next_conduction_band_of_its_spin_eV": 0.32, "hole_mass_mₑ": 3.7, "hole_masses_by_direction_mₑ": {"at 13° from the normal to the bc plane": 1.5, "at 13° from c": 6.7, "along b": "over 50"}, "hole_density_of_states_mass_mₑ": 4.2, "effective_density_of_valence_states_at_300_K_per_cm3": 2.2e+20, "distance_to_the_next_valence_band_of_its_spin_eV": 0.06}, "structure": {"cell": {"a": 8.718, "b": 11.974, "c": 9.06, "beta": 111.17}, "sites": [["K", "4e", 0, 0.3537, 0.25], ["Hg", "4a", 0, 0, 0], ["Mn", "4e", 0, 0.6825, 0.25], ["Cl", "4e", 0, 0.0899, 0.25], ["Cl", "8f", 0.1303, 0.2053, 0.6169], ["Cl", "8f", 0.1769, 0.4327, 0.9544]], "relaxed_in": "r²SCAN+U+rVV10 (U = 1.7 eV on Mn)", "starting_structure": "a calculated one from the Alexandria database"}, "ground_state": {"method": "r²SCAN+U+rVV10", "program": "dft", "energy_above_hull_meV_per_atom": 59, "magnetic_order": "antiferromagnetic"}, "notes_on_the_results": {"notes": ["Holes: 1.51 mₑ at 13° from the normal to the bc plane, 6.66 at 13° from c and 120 along b, with a harmonic mean of 3.66. Their density-of-states mass, with all bands and valleys, is 4.23 mₑ. At the edge's own wavevector, the next band of its spin lies 0.21 eV lower. Among the states within 0.1 eV of the edge, that vertical distance falls to about 0.06 eV.", "The magnetic cell is twice as large as the crystal's primitive cell. That folds the bands, so the next band can be the same one, brought from another wavevector."], "on_the_method": {"known_error": "We have no test on magnets or on bands as narrow as its holes', whose masses depend strongly on the functional and the U, and whose real carriers often hop as small polarons."}}, "run_times": {"this_property": ["r²SCAN+U+rVV10 single point with band energies, 7 runs (32 atoms, 48 k-points, spin-polarised): from 81 s (bands at 22 k-points) to 9.4 min (bands at 254 k-points) on 16 vCPUs, summing to 28 min.", "BoltzTraP2, band interpolation and Boltzmann transport (32 atoms, 18 bands, 402 irreducible k-points): 4 s on 4 vCPUs (AMD EPYC).", "Together these used 7.5 vCPU-hours."]}}